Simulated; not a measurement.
{"formula": "HfTe2", "space_group": "P-3m1", "property": "relaxed structure and ground state", "method": {"name": "LAK", "program": "VASP 6.6.1", "in_general": "The crystal is relaxed with density functional theory in VASP, a plane-wave PAW code, using LAK, a meta-GGA functional, with spin. DFT starts from a learned potential's guess (PET-MAD or PET-OMat) where that lies near the starting structure, and from the starting structure too where the guess goes far. A few collinear magnetic orders are tried wherever a moment survives, and the relaxation keeps the starting symmetry unless such an order lowers it. All this is at 0 K, for perfectly ordered crystals, without zero-point energy, spin–orbit coupling, a Hubbard U or long-range dispersion forces. VASP gives the energies, forces and stresses, and our own optimiser moves the atoms and the cell, with the stress corrected for the finite cutoff.", "caveats": ["Spin–orbit coupling, which is left out, may narrow or close this gap. In our tests on 257 tellurides, pooled over methods from PBE and r²SCAN to hybrids and G₀W₀, it took 0.2 eV off the gap in the median, and up to 0.6."]}, "values": {"volume_Å3_per_atom": 34.13, "density_g_per_cm3": 7.03, "formation_energy_eV_per_atom": -0.871, "band_gap_eV": 0.13, "least_direct_gap_eV": 0.93, "magnetic_order": "none"}, "structure": {"cell": {"a": 4.075, "c": 7.118}, "sites": [["Hf", "1a", 0, 0, 0], ["Te", "2d", "1/3", "2/3", 0.2449]], "relaxed_in": "LAK", "starting_structure": "a calculated one from the Materials Project", "before_relaxation": {"space_group": "P-3m1", "cell": {"a": 3.992, "c": 7.032}, "sites": [["Hf", "1a", 0, 0, 0], ["Te", "2d", "1/3", "2/3", 0.2473]]}}, "notes_on_the_results": {"notes": ["Relaxed HfTe₂: space group P-3m1, 3 atoms in the primitive cell, 34.13 Å³ per atom, 7.03 g/cm³", "Neighbours: Hf has 6 Te at 2.93 Å [HfTe₆ octahedron]. Te has 3 Hf at 2.93 Å.", "The strongest bonds, judged by their lengths, form layers, and the shortest contact between those is Te–Te at 4.33 Å.", "Formation energy: −0.871 eV per atom, from hcp Hf (space group P6_3/mmc) and trigonal Te (space group P3_121).", "Magnetism: no moments survive from a start with parallel spins.", "Band gap (LAK): 0.13 eV, indirect, from Γ to L. The least direct gap is 0.93 eV, at Γ. Spin–orbit coupling, which is left out, may narrow or close this gap. In our tests on 257 tellurides, pooled over methods from PBE and r²SCAN to hybrids and G₀W₀, it took 0.2 eV off the gap in the median, and up to 0.6."]}, "run_times": {"this_calculation": ["VASP, LAK single point, 2 runs (3 atoms): 43 s (288 k-points) and 1.7 min (75 k-points, spin-polarised, light settings) on 4 vCPUs (AMD EPYC).", "The learned potential PET-OMat, finite-difference Hessian to precondition DFT's relaxation, 2 runs (3 atoms): 10 to 12 s each on 4 vCPUs (AMD EPYC).", "VASP, LAK relaxation, 2 runs (3 atoms, 243 k-points): 2.4 min (3 steps) and 3.2 min (5 steps) on 4 vCPUs (AMD EPYC).", "VASP, LAK single point with band energies (3 atoms, 243 k-points, bands at 215 k-points): 3.5 min on 4 vCPUs (AMD EPYC).", "Together these used 47 vCPU-minutes."]}}